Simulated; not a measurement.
{"formula": "SbI3", "space_group": "R-3", "property": "a structure, formation energy and energy above competing phases from up to four learned potentials", "method": {"name": "a look by learned potentials, starting from the crystal as relaxed in r²SCAN+rVV10", "program": "UPET 0.3.1; MACE 0.3.16; ASE 3.30", "run_in": "the learned potential PET-MAD", "as_run": ["Learned potentials relaxed the crystal again, with its symmetry kept, so the structure and all values here come from their relaxations and not from DFT's. They give no moments and no gap. This is PET-MAD's structure."], "in_general": "Up to four learned potentials, and not DFT, relax the crystal, its elements and its likeliest competing phases: PET-MAD 1.6 and PET-OMATPES, which learned r²SCAN, and PET-OMat and MACE-MPA-0, which learned PBE. The first that suits it gives the values. None has dispersion or tells magnetic orders apart. For nine in ten dense, nonmagnetic crystals, volume was within 1% of r²SCAN's, and energy above competing phases within 25 meV per atom. ASE relaxes each structure, and our own scripts compare their energies. A gas is taken as a solid, with a fixed correction to r²SCAN's gas in the potentials that learned that functional.", "caveats": ["This crystal's bonds form no network in three dimensions. If its parts are held together only weakly, the volume can be far off, since the energy then changes little with the gaps between them and no potential has dispersion."]}, "notes": ["potential | learned from | space group | volume (Å³ per atom) | formation energy (eV per atom) | height above the lowest mixture (meV per atom) | height above the formula's lowest other listed structure (meV per atom)", "This crystal's bonds form no network in three dimensions. If its parts are held together only weakly, the volume can be far off, since the energy then changes little with the gaps between them and no potential has dispersion.", "Fixed settings of the potentials' relaxations of a crystal and its competing phases, unless a run says otherwise: BFGS moves the atoms and the cell together, in steps of up to 0.15 Å, until the forces are under 0.003 eV/Å or ten energies in a row lie within 0.04 meV per atom. It stops after 300 steps, or fewer in a cell of over 20 atoms, and has then settled only if its energy moved by under 2 meV per atom in the last fifth of those steps."], "structure": {"cell": {"a": 7.423, "c": 20.701}, "sites": [["Sb", "6c", 0, 0, 0.1683], ["I", "18f", 0.0057, 0.3366, 0.919]], "relaxed_in": "r²SCAN+rVV10", "starting_structure": "a measured one from the Crystallography Open Database"}, "values": {"volume_in_a_learned_potential_at_its_own_relaxed_structure_in_Å³_per_atom": 43.1, "formation_energy_in_a_learned_potential_at_its_own_relaxed_structures_in_eV_per_atom": -0.387, "energy_above_competing_phases_in_a_learned_potential_at_its_own_relaxed_structures_in_meV_per_atom": -106}, "notes_on_the_results": {"notes": ["Learned potentials relaxed the crystal again, with its symmetry kept, so the structure and all values here come from their relaxations and not from DFT's. They give no moments and no gap. This is PET-MAD's structure.", "Relaxed SbI₃: space group R-3, 8 atoms in the primitive cell, 43.10 Å³ per atom, 4.84 g/cm³", "{\"group\": \"R-3\", \"cell\": {\"a\": 7.542, \"c\": 21}, \"sites\": [[\"Sb\", \"6c\", 0, 0, 0.1678], [\"I\", \"18f\", 0.011, 0.3372, 0.9173]]}", "Neighbours: Sb has 6 I (3 at 3.01 and 3 at 3.07 Å) [SbI₆ octahedron]. I has 2 Sb at 3.01 and 3.07 Å (91° apart).", "The strongest bonds, judged by their lengths, form layers, and the shortest contact between those is I–I at 4.28 Å.", "PET-MAD | r²SCAN | R-3 | 43.10 | −0.387 | −106 | −1", "The potential's energies are on its own scale. It relaxed the elements too, and the listed phases that were likeliest to compete: 2 compounds of other formulas and 2 other structures of this formula. In PET-MAD the energy above these competing phases is −106 meV per atom, which is the height above the mixture. The crystal lies within 5 meV per atom of the lowest other listed structure in that potential, which counts as a tie.", "PET-OMATPES, PET-OMat and MACE-MPA-0 gave no structure, since the crystal's parts lie further apart than they can feel. Given the above, the following numbers count as no result, and can be far off. PET-OMATPES, which ended with a gap too wide for it to feel across, gave a volume of 44.95 Å³ per atom, a formation energy of −0.404 eV per atom, a height of −101 meV per atom above the lowest mixture and a height of 0 meV per atom above the formula's lowest other listed structure. PET-OMat, which ended with a gap too wide for it to feel across, gave a volume of 49.95 Å³ per atom, a formation energy of −0.361 eV per atom, a height of −99 meV per atom above the lowest mixture and a height of 0 meV per atom above the formula's lowest other listed structure. MACE-MPA-0, which ended with a gap too wide for it to feel across, gave a volume of 58.26 Å³ per atom, a formation energy of −0.361 eV per atom, a height of −93 meV per atom above the lowest mixture and a height of −1 meV per atom above the formula's lowest other listed structure.", "In each potential, the lowest mixture is 62% SbI₄ (from Alexandria, space group C2/m) and 38% SbI₂ (structure by analogy, space group P-1), by atoms. In PET-MAD, PET-OMATPES and MACE-MPA-0, the formula's lowest other listed structure is SbI₃ (from the Materials Project, space group C2/m, relaxed from P2_1/c). In PET-OMat, it is SbI₃ (structure by analogy, space group P-31m).", "Relaxing the crystal took 12 steps in PET-MAD."]}, "run_times": {"this_calculation": ["The learned potentials MACE-MPA-0, PET-MAD, PET-OMat and PET-OMATPES, relaxation in each, 8 runs: from 23 s (2 atoms) to 90 s (16 atoms) on 4 vCPUs, summing to 6.8 min."]}}